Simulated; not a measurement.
{"formula": "Rb4YAc3O8", "space_group": "R-3m", "property": "Bader charges", "method": {"name": "r²SCAN, with Bader's analysis of the density", "program": "our DFT code", "known_error": "In our tests on over 100 crystals, our DFT code's and VASP's mean charges of an element differed by 0.01 e in the median, and by about 0.3 e at most, in perchlorates, where our DFT code's match a calculation with all the electrons."}, "notes": ["A Bader charge is not an oxidation state: in a salt it's usually smaller, and in an alloy it also counts how the atoms share the space.", "Our own script averages the atoms' charges, and gives any maximum of the density on a bond between two like atoms of a non-metal or metalloid to those atoms.", "The values leave out spin–orbit coupling.", "The remaining notes are on the crystal's structure and ground state.", "The gap in r²SCAN is typically 20 to 30% too narrow, by our tests.", "With spin–orbit coupling a gap in r²SCAN is usually too narrow, so it needn't be nearer the real one than the gap without."], "structure": {"cell": {"a": 7.554, "c": 19.709}, "sites": [["Rb", "3a", 0, 0, 0], ["Rb", "9e", 0.5, 0, 0], ["Y", "3b", 0, 0, 0.5], ["Ac", "9d", 0.5, 0, 0.5], ["O", "6c", 0, 0, 0.2298], ["O", "18h", 0.1569, 0.8431, 0.5606]], "relaxed_in": "r²SCAN", "starting_structure": "a calculated one from the Alexandria database"}, "values": {"mean_charges_e": {"Rb": 0.8, "Y": 2.19, "Ac": 2.16, "O": -1.49}, "mean_basin_volumes_Å3": {"Rb": 25.7, "Y": 13.7, "Ac": 22.5, "O": 17.6}}, "ground_state": {"method": "r²SCAN", "program": "our DFT code", "energy_above_hull_meV_per_atom": 28, "magnetic_order": "none"}, "run_times": {"this_property": ["Our DFT code, r²SCAN single point with Bader charges (16 atoms, 5×5×5 k-mesh): 34 s on 4 vCPUs (Intel Xeon)."]}}